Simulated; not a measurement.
{"formula": "K2Co(H2P2O7)2·2H2O", "space_group": "P-1", "property": "band gap", "method": {"name": "HSE06, without phonons or spin–orbit coupling", "program": "dft", "known_error": "In our tests on 44 magnetic insulators of 3d metals, HSE06 missed the measured gap, mostly an edge of absorption, by 0.7 eV on average, and was usually too wide."}, "notes": ["Excitations within a partly filled d shell can absorb light far below this gap.", "Coordinates of k are in the reciprocal axes of the conventional cell.", "The remaining notes are on the crystal's structure and ground state.", "r²SCAN+U can choose the wrong magnetic order, or give one to a crystal that really has none."], "caution": "The crystal's structure or ground state is in some doubt; see the notes after the results.", "structure": {"cell": {"a": 6.84, "b": 7.387, "c": 7.556, "alpha": 80.02, "beta": 72.37, "gamma": 82.78}, "sites": [["K", "2i", 0.3881, 0.7586, 0.2001], ["Co", "1a", 0, 0, 0], ["H", "2i", 0.1272, 0.1761, 0.6424], ["H", "2i", 0.1124, 0.3143, 0.7838], ["H", "2i", 0.2501, 0.4513, 0.0308], ["H", "2i", 0.4477, 0.2267, 0.4277], ["P", "2i", 0.1786, 0.2226, 0.2558], ["P", "2i", 0.2499, 0.6863, 0.74], ["O", "2i", 0.0496, 0.2086, 0.7668], ["O", "2i", 0.063, 0.7345, 0.6469], ["O", "2i", 0.2075, 0.1024, 0.1071], ["O", "2i", 0.2424, 0.8215, 0.8694], ["O", "2i", 0.2411, 0.487, 0.8308], ["O", "2i", 0.2655, 0.1447, 0.4157], ["O", "2i", 0.2669, 0.4141, 0.1631], ["O", "2i", 0.4345, 0.7092, 0.5585]], "relaxed_in": "r²SCAN+U (U = 2.3 eV on Co)", "starting_structure": "a measured one from the Crystallography Open Database"}, "values": {"band_gap_eV": 5.14, "gap_type": "direct", "valence_top_at": "zone-boundary point k = (0, 0.5, 0.5)", "conduction_bottom_at": "zone-boundary point k = (0, 0.5, 0.5)", "least_direct_gap_eV": 5.14, "sizes_of_the_largest_moments_within_atomic_spheres_μB": {"Co": 2.66}}, "ground_state": {"method": "r²SCAN+U", "program": "dft", "energy_above_hull_meV_per_atom": 0, "band_gap_eV": 4.02, "magnetic_order": "ferromagnetic", "kind_of_order_is_decided_in_this_method": false}, "notes_on_the_results": {"notes": ["Both edges belong to the minority spin.", "The remaining notes are on the crystal's structure and ground state.", "The magnetic order is undecided, since the lowest states are too close to rank with confidence."]}, "run_times": {"this_property": ["HSE06 single point with band energies (31 atoms, 3×3×3 k-mesh, bands at 8 k-points, spin-polarised): 1.7 min on 16 vCPUs (AMD EPYC)."]}}